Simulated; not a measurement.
{"formula": "CuHg2GaS4", "space_group": "I-4", "property": "Seebeck coefficient against doping and temperature", "of": {"carriers": "holes"}, "method": {"name": "Boltzmann equation at a constant relaxation time, on r²SCAN's bands with spin–orbit coupling", "program": "The DFT code and BoltzTraP2 26.3.1", "known_error": "In our tests on six undoped semimetals at 300 K, it had the wrong sign in four, and missed the measured coefficients by 9 to 177 μV/K. In later tests with the DFT code on ScAs and WSi₂, whose bands overlap by over 1 eV, it had the right signs, and missed their small coefficients by up to 7 μV/K. In our tests on 18 doped crystals with gaps under 1 eV in r²SCAN, it missed 76 measured coefficients by 24 μV/K in the median, and nine in ten by under 100."}, "notes": ["BoltzTraP2 interpolated the bands from 215 k-points that symmetry leaves distinct, and misses further points near the edges by about 2 meV.", "The undoped values hang on the gap, and the coefficient above all on the assumption that electrons and holes have the same relaxation time.", "Each mass is that of one parabolic band with as many holes and the same conductivity or Seebeck coefficient. Those are of the holes alone, and count the undoped crystal's own among them.", "The values without an axis are for grains of all orientations side by side.", "While one sign of carrier conducts, the coefficient depends on how the relaxation time changes with energy, and not on its length. The second set of values has scattering in proportion to the density of states, which in doped crystals missed measurements by more, nearly always falling short, and sometimes had the wrong sign.", "Doping only moves the Fermi level in the static crystal's bands, which is crude at 10²¹ per cm³. Phonon drag and polarons are left out, and whether the crystal can be so doped or so heated isn't calculated.", "The remaining notes are on the crystal's structure and ground state.", "r²SCAN puts Cu's and Ag's filled d levels too high, so such a compound's gap is typically 0.6 to 1.1 eV too narrow, and can close."], "caution": "Some of these results are doubtful; see the notes after them.", "values": {"net_doping_per_cm3": [1e+18, 1e+19, 1e+20, 1e+21], "seebeck_coefficient_microvolt_per_K": {"300 K": [242, 391, 220, 80], "600 K": [-104, 117, 304, 139], "900 K": [-89, -45, 269, 176]}, "seebeck_coefficient_with_scattering_by_density_of_states_microvolt_per_K": {"300 K": [-323, -106, 104, 43], "600 K": [-98, -163, -211, 58], "900 K": [-63, -81, -172, -57]}, "seebeck_coefficient_by_axis_microvolt_per_K": {"a": {"300 K": [229, 386, 217, 81], "600 K": [-107, 107, 304, 141], "900 K": [-91, -49, 267, 179]}, "c": {"300 K": [272, 402, 225, 77], "600 K": [-97, 139, 304, 134], "900 K": [-84, -36, 273, 170]}}, "conductivity_over_relaxation_time_1e18_per_ohm_m_s": {"300 K": [0.038, 0.24, 2.3, 23], "600 K": [0.69, 0.49, 2.3, 21], "900 K": [2.0, 1.7, 2.3, 18]}, "conductivity_over_relaxation_time_by_axis_1e18_per_ohm_m_s": {"a": {"300 K": [0.039, 0.24, 2.3, 23], "600 K": [0.72, 0.5, 2.2, 21], "900 K": [2.1, 1.7, 2.3, 18]}, "c": {"300 K": [0.035, 0.23, 2.4, 23], "600 K": [0.62, 0.46, 2.3, 21], "900 K": [1.8, 1.5, 2.3, 18]}}, "undoped_seebeck_coefficient_microvolt_per_K": {"300 K": -215, "600 K": -116, "900 K": -92}, "undoped_seebeck_coefficient_with_scattering_by_density_of_states_microvolt_per_K": {"300 K": -193, "600 K": -88, "900 K": -61}, "undoped_seebeck_coefficient_by_axis_microvolt_per_K": {"a": {"300 K": -217, "600 K": -119, "900 K": -94}, "c": {"300 K": -211, "600 K": -111, "900 K": -88}}, "undoped_conductivity_over_relaxation_time_1e18_per_ohm_m_s": {"300 K": 0.075, "600 K": 0.76, "900 K": 2.0}, "undoped_conductivity_over_relaxation_time_by_axis_1e18_per_ohm_m_s": {"a": {"300 K": 0.079, "600 K": 0.8, "900 K": 2.1}, "c": {"300 K": 0.066, "600 K": 0.69, "900 K": 1.9}}, "undoped_carriers_of_each_sign_per_cm3": {"300 K": 1.6e+17, "600 K": 2.5e+18, "900 K": 9.4e+18}, "fermi_level_below_the_valence_band_top_eV": {"300 K": [-0.09, -0.03, 0.04, 0.17], "600 K": [-0.2, -0.14, -0.02, 0.14], "900 K": [-0.29, -0.25, -0.1, 0.1]}, "conductivity_mass_in_electron_masses": {"300 K": [1.2, 1.2, 1.2, 1.2], "600 K": [1.3, 1.3, 1.3, 1.4], "900 K": [1.4, 1.4, 1.4, 1.6]}, "seebeck_mass_in_electron_masses": {"300 K": [2.1, 2.2, 2.5, 2.8], "600 K": [2.6, 2.6, 2.7, 2.7], "900 K": [2.6, 2.6, 2.6, 2.6]}, "highest_power_factor_over_relaxation_time_1e10_W_per_m_K2_s": {"300 K": 16, "600 K": 40, "900 K": 55}, "doping_at_that_power_factor_per_cm3": {"300 K": 5e+20, "600 K": 9e+20, "900 K": 1e+21}, "seebeck_coefficient_at_that_power_factor_microvolt_per_K": {"300 K": 116, "600 K": 147, "900 K": 176}, "gap_of_these_bands_eV": 0.15}, "structure": {"cell": {"a": 5.661, "c": 10.972}, "sites": [["Cu", "2a", 0, 0, 0], ["Hg", "2b", 0, 0, 0.5], ["Hg", "2c", 0, 0.5, 0.25], ["Ga", "2d", 0, 0.5, 0.75], ["S", "8g", 0.2075, 0.2506, 0.8758]], "relaxed_in": "r²SCAN", "starting_structure": "a calculated one from the Alexandria database"}, "ground_state": {"method": "r²SCAN", "program": "dft", "energy_above_hull_meV_per_atom": 17, "magnetic_order": "none"}, "notes_on_the_results": {"notes": ["The undoped crystal's own electrons and holes change the coefficient by 10 μV/K or more up to 10¹⁸ per cm³ at 300 K, up to 10²⁰ at 600 K and up to 10²⁰ at 900 K, and the second set's often at heavier doping and lower temperature too. Those values, of which some even have their sign reversed, hang on the gap, and on giving electrons and holes the same relaxation time. r²SCAN usually makes a gap too narrow. HSE06 gives these bands a gap of 0.97 eV.", "The bands have a gap of 0.15 eV, against a gap of 0.18 eV without spin–orbit coupling. A narrow gap or an overlap can change much with the method, and these results with it.", "Within 0.3 eV of their top, the valence bands have maxima at Γ (one valley), at Γ (one valley, 0.06 eV lower) and at Γ (one valley, 0.10 eV lower).", "The highest power factor is sought among the dopings of 10¹⁷ to 10²¹ per cm³ that give the coefficient the carriers' own sign, and leave the Fermi level within 0.5 eV of the gap. At 900 K it is still rising at one of those limits."]}, "run_times": {"this_property": ["r²SCAN+SOC single point with band energies, 4 runs (8 atoms, 5×5×5 k-mesh): from 13 s (bands at 15 k-points) to 30 s (bands at 94 k-points) on 16 vCPUs (AMD EPYC), summing to 91 s.", "BoltzTraP2, band interpolation and Boltzmann transport (8 atoms, 10 bands, 215 irreducible k-points): 12 s on 4 vCPUs (AMD EPYC).", "BoltzTraP2, band interpolation and search for valleys (8 atoms, 10 bands, 215 irreducible k-points): 11 s on 4 vCPUs (AMD EPYC).", "Together these used 26 vCPU-minutes."]}}